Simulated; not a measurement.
{"formula": "Ti6PtSn", "space_group": "Pm-3", "property": "optical response and colour of a metal", "method": {"name": "r²SCAN", "program": "dft", "known_error": "In our tests on 21 metals, its reflectance near 633 nm missed the measured one by 4 percentage points in the median, but by 19 to 28 in copper, TiN and AuAl₂, and in an earlier test by 38 in VN."}, "notes": ["The spectrum is that of independent particles, without local fields or spin–orbit coupling. The free electrons' damping isn't calculated, but taken as 0.1 eV. The transitions between bands are smeared by 0.1 eV, and their lifetimes, which would smooth peaks and dips, are left out.", "A reflectance is a flat surface's at normal incidence, and the colour is that of its mirror reflection in daylight. They and ε are means over polarisations. The film is free-standing and has that mean ε, and the sunlight is AM1.5G. The sphere is far smaller than the wavelength, and a value for a range is a mean over photon energy.", "These are the figures of the magnetic order that is given, and can change much with that order. The plasma energy and colour can be far off if the moments are false.", "The lowest plasmon is taken as the first energy at which ε₁ rises through zero with an ε₂ under 2, or under 5 if that zero is sharp. The strongest peak of energy loss can lie far higher. Over 8 eV ε₁ often grazes zero, so the plasmon can be many eV wide, and another zero could have counted. Its energy hasn't been tested against measurement."], "caution": "The crystal's structure or ground state is in some doubt; see the notes after the results.", "values": {"unscreened_plasma_energy_of_free_electrons_eV": 2.43, "lowest_plasmon_eV": 17.05, "interband_onset_eV": null, "reflectance_percent": {"450 nm": 49, "550 nm": 56, "633 nm": 66, "650 nm": 68}, "permittivity_at_633_nm": {"ε1": -11, "ε2": 18}, "interband_ε2": {"0.5 eV": 79, "0.75 eV": 65, "1 eV": 48, "1.25 eV": 48, "1.5 eV": 46, "2 eV": 17, "3 eV": 13, "5 eV": 8.2}, "plasmonic_quality_−ε1/ε2_at_633_nm": 0.63, "colour_CIELAB": {"L*": 80, "a*": 4, "b*": 7, "C*": 8}, "sunlight_absorbed_by_an_opaque_piece_percent": 37, "daylight_through_a_10_nm_film_percent": 28, "absorption_of_a_small_sphere_in_water_um2_per_um3": {"400 to 700 nm": 17, "700 to 1350 nm": 3.3}, "mean_interband_ε2_from_800_to_2500_nm": 55}, "structure": {"cell": {"a": 5.119}, "sites": [["Ti", "6f", 0.2396, 0, 0.5], ["Pt", "1a", 0, 0, 0], ["Sn", "1b", 0.5, 0.5, 0.5]], "relaxed_in": "r²SCAN", "starting_structure": "a calculated one from the Open Quantum Materials Database"}, "ground_state": {"method": "r²SCAN", "program": "dft", "energy_above_hull_meV_per_atom": 24, "magnetic_order": "ferromagnetic", "kind_of_order_is_decided_in_this_method": false}, "notes_on_the_results": {"notes": ["The mean ε₁ first rises through zero at 0.13 eV, but with an ε₂ of 357 that is too damped to count as a plasmon. The lowest zero that is sharp, or has little loss, is the plasmon at 17.05 eV.", "The mean ε₂ of the transitions between bands is already over 1 at 0.3 eV, the lowest energy that is looked at, so no onset is given. A clear window, in which it stays under 1 just above the plasmon, is looked for only where the plasmon lies under 5 eV.", "The absorption of a small sphere of it in water has no strong, clear peak between 0.5 and 5 eV, but rises to 65 μm² per μm³ by 5 eV. The sphere's plasmon needs ε₁ near −3.5 and a small ε₂.", "The remaining notes are on the crystal's structure and ground state.", "The magnetic order is undecided, since the lowest states are too close to rank with confidence. DFT often gives a metal weak moments that the real one lacks, so this one's may not be real."]}, "run_times": {"this_property": ["r²SCAN single point with independent-particle optics (8 atoms, 686 k-points, 129 bands, k·p interpolation between the k-points, spin-polarised): 90 s on 4 vCPUs (AMD EPYC)."]}}